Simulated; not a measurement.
{"formula": "GdAg3Br6", "space_group": "C2", "property": "orbital make-up of the electronic states", "method": {"name": "r²SCAN+rVV10, with Löwdin's projections of the states", "program": "our DFT code", "known_error": "In our tests on 61 crystals, our DFT code and VASP agreed within 0.05 eV on a centre and 1 point on a share nine times in ten, but another choice of orbitals often changes a share by 10 to 60% of itself, and typically moves a centre by 0.1 eV, or by 0.3 for an early metal's d and 0.7 for a metal's p."}, "notes": ["Our DFT code projects the states on free atoms' orbitals, made orthogonal by Löwdin's method, and our own script averages over energy, so counts and shares are approximate.", "A shell's centre is the mean energy of the middle 80% of its filled states, over all its element's atoms, and its marks are the means around their 10% and 90% points. Its count includes its share of the bonds, so a formally empty shell has one too.", "r²SCAN puts Gd's filled 4f states about 3 eV too high, and its empty ones too low.", "Energies are from the valence-band top, and states are counted down to −12 eV, or −17 for Gd 5d and Br 4p. A shell may have gaps between its marks, so its centre is a mean and needn't be a level. Weight in a distant band can pull a mark far out, and the centre too.", "The shares of the highest filled and the lowest empty state are means over any states that are degenerate with them. Those within 0.3 eV can differ, since a flatter band nearby can outweigh that state.", "The rest of the states lies in shells that aren't named, such as most elements' outer s, or in no orbital, as between the atoms. Most metals' empty p shells aren't projected on, so their neighbours' counts and shares take in part of that weight.", "The d shell of Gd is wide enough to take in part of the neighbours' states, so its weight in the filled states can be too high.", "These states are calculated without spin–orbit coupling, which would split Br 4p and Gd 4f.", "The remaining notes are on the crystal's structure and ground state.", "The gap of a halide in r²SCAN+rVV10 is typically 25 to 35% too narrow, by our tests.", "r²SCAN+rVV10 can choose the wrong magnetic order, or give one to a crystal that really has none."], "caution": "The crystal's structure or ground state is in some doubt; see the notes after the results.", "values": {"filled_shells": {"Ag 4d": {"electrons_per_atom": 9.9, "centre_eV": -2.37, "lower_mark_eV": -3.7, "upper_mark_eV": -0.9}, "Gd 5d": {"electrons_per_atom": 1.7, "centre_eV": null, "lower_mark_eV": null, "upper_mark_eV": -1.7}, "Gd 4f": {"electrons_per_atom": 7.1, "centre_eV": -4.94, "lower_mark_eV": -5.0, "upper_mark_eV": -4.9}, "Br 4p": {"electrons_per_atom": 5.4, "centre_eV": -2.68, "lower_mark_eV": -4.1, "upper_mark_eV": -0.7}}, "shares_within_0.3_eV_of_the_valence_band_top_percent": {"Br 4p": 57, "Ag 4d": 40, "Gd 5d": 1, "the rest": 1}, "shares_within_0.3_eV_of_the_conduction_band_bottom_percent": {"Gd 4f": 98, "Br 4p": 1, "the rest": 1}, "shares_of_the_highest_filled_state_percent": {"Br 4p": 59, "Ag 4d": 39, "the rest": 1}, "shares_of_the_lowest_empty_state_percent": {"Gd 4f": 99, "the rest": 1}, "other_spins_edge_below_the_valence_band_top_eV": 0.01, "other_spins_edge_above_the_conduction_band_bottom_eV": 0.35, "top_and_bottom_have_opposite_spins": true}, "structure": {"cell": {"a": 7.015, "b": 12.089, "c": 6.99, "beta": 109.52}, "sites": [["Ag", "2a", 0, 0, 0], ["Ag", "2a", 0, 0.3425, 0], ["Ag", "2b", 0, 0.834, 0.5], ["Gd", "2a", 0, 0.6718, 0], ["Br", "4c", 0.248, 0.8361, 0.2562], ["Br", "4c", 0.248, 0.172, 0.2442], ["Br", "4c", 0.2482, 0.5079, 0.2527]], "relaxed_in": "r²SCAN+rVV10", "starting_structure": "a calculated one, made by putting other elements into a structure from the Materials Project or the Crystallography Open Database and relaxing it with the learned potential PET-OMat"}, "ground_state": {"method": "r²SCAN+rVV10", "program": "our DFT code", "energy_above_hull_meV_per_atom": 24, "magnetic_order": "ferromagnetic", "kind_of_order_is_decided_in_this_method": false}, "notes_on_the_results": {"notes": ["Part of Gd 5d lies far down, among the s bands, which pull its lower mark down to −14.6 eV, and can pull its centre too, which comes out at −4.33 eV, so neither is given as a value.", "The remaining notes are on the crystal's structure and ground state.", "The magnetic order is undecided, since the lowest states are too close to rank with confidence."]}, "run_times": {"this_property": ["Our DFT code, r²SCAN+rVV10 single point with density of states (10 atoms, 100 k-points, 900-point k-mesh for the density of states, spin-polarised): 78 s on 16 vCPUs (AMD EPYC)."]}}